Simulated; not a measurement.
{"formula": "NiRh2Pt6", "space_group": "C2/m", "property": "Bader charges", "method": {"name": "r²SCAN, with Bader's analysis of the density", "program": "our DFT code", "known_error": "In our tests on over 100 crystals, our DFT code's and VASP's mean charges of an element differed by 0.01 e in the median, and by about 0.3 e at most, in perchlorates, where our DFT code's match a calculation with all the electrons."}, "notes": ["Sites are numbered by element in the order of the structure's list, and are given only where an element's atoms differ by 0.05 e or more.", "A Bader charge is not an oxidation state: in a salt it's usually smaller, and in an alloy it also counts how the atoms share the space.", "Our own script averages the atoms' charges, and gives any maximum of the density on a bond between two like atoms of a non-metal or metalloid to those atoms.", "Electrons between the atoms, as in an electride, count as an atom's unless the density has a maximum there.", "The values leave out spin–orbit coupling.", "The remaining notes are on the crystal's structure and ground state.", "The magnetic orders were compared without spin–orbit coupling, which is strong on Rh, and can change which is lowest.", "r²SCAN can give a metal moments that are too large, or that the real one lacks, and can choose the wrong order."], "structure": {"cell": {"a": 14.223, "b": 2.75, "c": 8.233, "beta": 124.9}, "sites": [["Ni", "2a", 0, 0, 0], ["Rh", "4i", 0.331, 0, 0.6643], ["Pt", "4i", 0.003, 0, 0.3267], ["Pt", "4i", 0.3323, 0, 0.3331], ["Pt", "4i", 0.3402, 0, 0.9971]], "relaxed_in": "r²SCAN", "starting_structure": "a calculated one from the Alexandria database"}, "values": {"mean_charges_e": {"Ni": 0.52, "Rh": 0.17, "Pt": -0.14}, "charges_of_unlike_sites_e": {"Pt1": -0.13, "Pt2": -0.12, "Pt3": -0.18}, "mean_basin_volumes_Å3": {"Ni": 10.3, "Rh": 13.8, "Pt": 15.7}}, "ground_state": {"method": "r²SCAN", "program": "our DFT code", "energy_above_hull_meV_per_atom": 24, "magnetic_order": "antiferromagnetic"}, "run_times": {"this_property": ["Our DFT code, r²SCAN single point with Bader charges (18 atoms, 324 k-points, spin-polarised): 1.8 min on 16 vCPUs (AMD EPYC)."]}}